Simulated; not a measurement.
{"formula": "RbRhNpSe3", "space_group": "P2_1/m", "property": "Mössbauer parameters", "of": {"nucleus": "237Np"}, "method": {"name": "r²SCAN+rVV10", "program": "dft", "known_error": "In our tests its isomer shifts missed 6 measured ones by 6 mm/s on average, of a range of 92."}, "notes": ["The parameters are for atoms at rest. They are calculated with harder PAW data than usual. Velocities are for the γ ray of 59.54 keV. The coupling is eQVzz, for the ground level's tabulated quadrupole moment Q of +3886 mb (Stone, IAEA, INDC(NDS)-0833, 2021).", "The isomer shift is against NpAl₂, from the density at the nucleus by a straight line that is fitted to the measured shifts of 6 sites. So few sites, of which only one is in a metal, make the known error itself unsure. The one of Np(VI) was missed by 16 mm/s when it was left out of the fit. We haven't compared this nucleus's calculated couplings with measured ones.", "Spin–orbit coupling is left out, which can move the gradients at and beside Np. In our tests it moved some heavy elements' by next to nothing, and Bi's in Bi₂Se₃ by over half.", "The gradients are those of the magnetic state, whose order, uneven filling of the orbitals or slight distortion can give a site a gradient or an asymmetry that the structure's symmetry forbids.", "The remaining notes are on the crystal's structure and ground state.", "A partly filled 5f shell has several states in r²SCAN, and a calculation can end in one that is up to 0.1 eV per atom above the lowest, with another gap and another ranking of the magnetic orders.", "The ground state's moments on neptunium are the spins alone, without the orbital moments that spin–orbit coupling brings. The real moments on neptunium, and their order, may be quite different, or they may vanish.", "r²SCAN puts the filled 5f levels of neptunium too high and the empty ones too low, which can close a gap.", "r²SCAN+rVV10 can give a metal moments that are too large, or that the real one lacks, and can choose the wrong order."], "values": {"sites": {"Np": {"isomer_shift_mm_per_s": 12, "quadrupole_coupling_mm_per_s": null}}}, "structure": {"cell": {"a": 9.258, "b": 4.117, "c": 9.633, "beta": 108.52}, "sites": [["Rb", "2e", 0.1988, 0.25, 0.2391], ["Rh", "2e", 0.0803, 0.25, 0.5886], ["Np", "2e", 0.6773, 0.25, 0.1535], ["Se", "2e", 0.1171, 0.25, 0.8607], ["Se", "2e", 0.5419, 0.25, 0.8388], ["Se", "2e", 0.8043, 0.25, 0.4659]], "relaxed_in": "r²SCAN+rVV10", "starting_structure": "a calculated one from the Alexandria database"}, "ground_state": {"method": "r²SCAN+rVV10", "program": "dft", "energy_above_hull_meV_per_atom": 103, "magnetic_order": "antiferromagnetic"}, "notes_on_the_results": {"notes": ["At Np the calculation gives a quadrupole coupling eQVzz of +13.81 mm/s, from Vzz = +7.06 along c and η = 0.55, with Vzz in 10²¹ V/m².", "No quadrupole coupling is given as a value, since the f shell may be partly filled, and this calculation can't be relied on for which of its orbitals are filled.", "No hyperfine field is given, since at Np it usually comes mostly from the 5f electrons' orbital moment, which needs spin–orbit coupling."]}, "run_times": {"this_property": ["r²SCAN+rVV10 single point with electric field gradients, 2 runs (24 atoms, spin-polarised, 800 eV cutoff): 62 min (140 k-points) and 2.2 h (288 k-points) on 32 vCPUs (Intel Xeon)."]}}